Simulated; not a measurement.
{"material": "amorphous As₁₃Te₆₆Se₂₁", "family": "selector and phase-change alloys", "design": {"base": "Te", "second": "As", "second_percent": 13, "third": "Se", "third_percent": 21, "fourth": null, "fourth_percent": 0}, "nominal_atomic_percent": {"As": 13.0, "Se": 21.0, "Te": 66.0}, "method": "One cell of this glass. A learned potential (a NEP) made a melt of about 100 atoms at 1400 K. The DFT code then cooled it on r²SCAN+rVV10's own forces, from 1200 to 300 K at 14 K/ps under 0.3 GPa, at Γ, with large-core PAW datasets, a cutoff of 300 eV, a smearing of 0.15 eV, steps of 10 fs and a loose convergence of the electrons. It then relaxed the atoms and the volume at 0 K, with its usual datasets. One cell's values scatter about the glass's. The load was chosen to bring six trial glasses near their measured densities when a learned potential cooled them. So fast a quench leaves more disorder than a real glass has, and the composition may really crystallise or unmix. The DFT code calculated the cells in r²SCAN+rVV10 at Γ, without spin. A cell counts as relaxed if no force is over 0.15 eV/Å. A learned potential proposes how the ions follow a strain or a field, and directions in which it slides are pinned. That can leave one cell's modulus a fifth too high. The moduli are Voigt's averages, an upper bound. Neighbours are counted within 0.4 Å of the sum of their covalent radii but not across four-membered rings, and their means are over the atoms. The mean bond length averages each kind of bond's median. The formation energy is from the elements' crystals, in the same build and at the same cutoff but on their own k-meshes, with no correction. The electrons' responses are plain r²SCAN's. ε∞ and the Born charges are by perturbation theory, on a shifted 2×2×2 mesh. The spectrum is the DFT code's, of independent electrons on a 2×2×2 mesh, with the empty bands raised by HSE06's shift. Tauc's line is fitted where α is 100,000 to 400,000 per cm. The index is at 1550 nm, from that spectrum alone. The index leaves out the defects' absorption, below the Tauc gap or under 0.25 eV in r²SCAN. From that cut up to the foot of the range of Tauc's fit, or to 0.2 eV above the cut if that is higher, ε₂ is capped by a curve of Tauc's form, (1 − cut/E)², which is scaled to meet the spectrum there, so that ε₂ falls to zero with no step. That shape is a choice. The cut, and the share of ε₂ that the cap keeps, are the whole glass's. A nearly gapless cell's index can be a fifth from the others'. In plain r²SCAN this cell's gap is 0.87 eV at Γ, but 0.76 eV on the spectrum's mesh, so a gap at Γ overstates its band gap.", "check_against_measurements": "None of these values has been checked against measurements.", "atoms_in_the_cell": {"As": 12, "Se": 21, "Te": 65}, "density_g_per_cm3": 5.153, "youngs_modulus_gpa": null, "mean_coordination": 2.245, "mean_bond_length_angstrom": 2.666, "formation_energy_ev_per_atom": 0.088, "static_dielectric_constant": 20.345, "refractive_index": 3.681, "tauc_gap_ev": 0.936, "bulk_modulus_gpa": null, "shear_modulus_gpa": null, "electronic_dielectric_constant": 12.719, "hse06_gap_between_levels_at_gamma_ev": 1.231, "failures": [], "structure_relaxed_by_dft": {"cubic_cell_side_angstrom": 15.179, "positions_angstrom": {"As": [[10.5, 10.167, 14.945], [9.505, 1.486, 0.822], [10.071, 4.141, 9.453], [14.723, 4.101, 0.35], [9.683, 9.698, 12.616], [3.174, 5.416, 14.461], [0.257, 4.522, 4.236], [6.766, 6.427, 3.63], [14.164, 4.571, 12.205], [9.783, 2.81, 6.134], [2.15, 0.592, 5.646], [4.463, 10.792, 8.439]], "Se": [[5.702, 8.487, 13.712], [8.137, 4.448, 3.78], [13.519, 14.988, 11.692], [8.887, 4.662, 7.429], [12.012, 5.631, 9.108], [3.515, 12.993, 7.96], [11.921, 2.356, 7.26], [11.137, 0.509, 3.504], [8.451, 0.993, 7.011], [12.912, 14.206, 3.172], [10.453, 11.863, 11.808], [6.375, 10.938, 6.97], [13.969, 14.054, 5.297], [5.256, 7.612, 9.786], [13.138, 11.794, 9.028], [1.109, 5.645, 1.215], [3.513, 11.766, 1.064], [14.677, 4.639, 6.501], [14.938, 2.176, 1.8], [11.94, 3.651, 12.587], [2.5, 0.09, 3.255]], "Te": [[13.238, 0.779, 14.043], [8.505, 9.107, 1.037], [12.234, 8.304, 0.5], [6.919, 12.33, 10.259], [12.972, 10.277, 2.354], [1.802, 7.275, 11.927], [1.499, 6.622, 5.325], [4.754, 2.468, 12.037], [5.265, 5.11, 12.627], [2.928, 3.042, 5.942], [10.112, 7.261, 4.015], [13.298, 5.717, 3.16], [7.421, 11.582, 0.433], [2.351, 2.237, 1.938], [14.038, 10.432, 12.445], [8.061, 1.292, 9.572], [3.574, 14.18, 0.07], [6.395, 1.506, 14.829], [14.792, 1.25, 5.785], [0.462, 11.018, 1.505], [0.876, 9.568, 8.816], [5.412, 4.789, 0.472], [3.223, 7.737, 3.25], [13.48, 10.334, 6.913], [0.701, 12.427, 13.244], [4.454, 5.158, 3.243], [0.656, 2.921, 13.383], [14.651, 13.662, 0.206], [9.408, 9.042, 5.997], [15.003, 8.156, 13.686], [4.037, 12.134, 3.624], [8.616, 3.363, 14.414], [11.135, 11.15, 5.584], [11.014, 0.27, 10.784], [1.294, 10.602, 4.215], [7.342, 14.602, 13.227], [1.964, 13.132, 10.024], [11.106, 8.001, 9.249], [6.336, 7.001, 6.144], [5.476, 9.425, 5.019], [14.387, 3.512, 9.802], [8.137, 12.87, 4.411], [9.211, 13.106, 1.878], [3.445, 8.05, 14.835], [14.701, 13.811, 8.799], [7.899, 7.641, 9.523], [4.672, 13.794, 12.797], [8.587, 5.499, 11.115], [1.177, 1.591, 10.049], [3.56, 2.876, 9.52], [0.502, 6.922, 9.506], [5.04, 9.506, 11.47], [14.619, 8.371, 4.051], [6.492, 2.462, 3.731], [9.505, 11.754, 9.447], [11.694, 8.141, 11.982], [11.672, 15.154, 8.13], [5.593, 2.329, 6.374], [11.924, 5.636, 5.575], [5.817, 14.213, 3.92], [11.275, 4.843, 14.756], [10.582, 14.845, 14.386], [11.591, 2.708, 1.826], [5.973, 14.667, 9.08], [2.879, 9.364, 6.853]]}}, "notes_on_the_results": {"why_null": "Values of youngs_modulus_gpa, bulk_modulus_gpa and shear_modulus_gpa that aren't known to be sound are left out."}, "run_times": ["melt and quench on a learned NEP in LAMMPS, and an anneal on PET-MAD-S 1.6, of which only 4 hot melts are used here, 6 runs (98 to 102 atoms): 977 to 1,087 s each on 4 vCPUs (AMD EPYC).", "r²SCAN+rVV10 dynamics in the DFT code, for one of a quench's four stages, 16 runs (98 to 102 atoms): 194 to 263 s each on one H100.", "r²SCAN+rVV10 relaxation, 4 runs (98 to 102 atoms): 194 to 675 s each on 8 vCPUs (AMD EPYC, Intel Xeon).", "r²SCAN optical spectrum and HSE06 levels in the DFT code, 4 runs (98 to 102 atoms): 222 to 301 s each on 16 vCPUs (Intel Xeon).", "r²SCAN+rVV10 elastic constants in the DFT code, with the ions' moves proposed by the learned potential PET-MAD-S 1.6, 4 runs (98 to 102 atoms): 240 to 1,112 s each on 16 vCPUs (AMD EPYC, Intel Xeon).", "r²SCAN response to a field in the DFT code, 3 runs (98 to 102 atoms): 23 to 26 s each on one H100.", "r²SCAN+rVV10 force constants in the DFT code, along moves proposed by the learned potential PET-MAD-S 1.6, 3 runs (98 to 102 atoms): 167 to 306 s each on 16 vCPUs (AMD EPYC, Intel Xeon)."]}